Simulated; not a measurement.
{"formula": "Ga2GeTe", "space_group": "I-42d", "property": "band gap under pressure", "method": {"name": "r²SCAN+rVV10, from cells of slightly less and more volume with the shape and atoms relaxed, at 0 K", "program": "dft", "known_error": "In our tests of r²SCAN on nine mostly stiff crystals without moments, the gap's dE/d ln V was on average 1.0 eV from the measured one and its dE/dP 7 meV per GPa, though a soft crystal's error per GPa can be many times that."}, "notes": ["The slopes leave out spin–orbit coupling, which can change them.", "The remaining notes are on the crystal's structure and ground state.", "Without spin–orbit coupling, a narrow gap in r²SCAN+rVV10 of a compound of Sb, Te, Hg or Tl can be too wide as well as too narrow.", "With spin–orbit coupling a gap in r²SCAN+rVV10 is usually too narrow, so it needn't be nearer the real one than the gap without."], "values": {"gap_slope_with_pressure_meV_per_GPa": 120, "gap_slope_with_log_volume_eV": -6.67, "least_direct_gap_slope_with_log_volume_eV": -6.67, "hydrostatic_bulk_modulus_GPa": 55.6}, "structure": {"cell": {"a": 5.934, "c": 11.883}, "sites": [["Ga", "8d", 0.2056, 0.25, 0.125], ["Ge", "4a", 0, 0, 0], ["Te", "4b", 0, 0, 0.5]], "relaxed_in": "r²SCAN+rVV10", "starting_structure": "a calculated one from the Alexandria database"}, "ground_state": {"method": "r²SCAN+rVV10", "program": "dft", "energy_above_hull_meV_per_atom": 0, "band_gap_eV": 0.77, "band_gap_with_spin_orbit_eV": 0.6, "magnetic_order": "none"}, "notes_on_the_results": {"notes": ["With 2% less and more volume (steps of 0.02 in ln V), and the shape and atoms relaxed, the pressure changes by +1.16 and −1.06 GPa, which is a bulk modulus of 55.6 GPa. Each 1% of volume changes a by 0.34% and c by 0.32%.", "The r²SCAN+rVV10 gap changes by +134 meV when squeezed and by −133 meV when stretched, so dE/d ln V is −6.67 eV and dE/dP is 120.0 meV per GPa.", "The gap stays direct, so the least direct gap has nearly the same slope."]}, "run_times": {"this_property": ["r²SCAN+rVV10 relaxation in a fixed cell, 5 runs (8 atoms, 200 k-points): from 12 s (2 steps) to 39 s (3 steps) on 16 vCPUs, summing to 2.1 min.", "r²SCAN+rVV10 single point with band energies, 3 runs (8 atoms, 147 k-points, bands at 37 k-points): 34 to 36 s each on 4 vCPUs (Intel Xeon), summing to 1.8 min.", "Together these used 41 vCPU-minutes."]}}